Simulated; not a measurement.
{"formula": "ZrTi2C3", "space_group": "P-3m1", "property": "orbital make-up of the electronic states", "method": {"name": "r²SCAN, with Löwdin's projections of the states", "program": "our DFT code", "known_error": "In our tests on 61 crystals, our DFT code and VASP agreed within 0.05 eV on a centre and 1 point on a share nine times in ten, but another choice of orbitals often changes a share by 10 to 60% of itself, and typically moves a centre by 0.1 eV, or by 0.3 for an early metal's d and 0.7 for a metal's p."}, "notes": ["Our DFT code projects the states on free atoms' orbitals, made orthogonal by Löwdin's method, and our own script averages over energy, so counts and shares are approximate.", "A shell's centre is the mean energy of the middle 80% of its filled states, over all its element's atoms, and its marks are the means around their 10% and 90% points. Its count includes its share of the bonds, so a formally empty shell has one too.", "Energies are from the Fermi level, and states are counted down to −17 eV. A shell may have gaps between its marks, so its centre is a mean and needn't be a level. Weight in a distant band can pull a mark far out, and the centre too.", "Densities of states are of both spins, and are converged to about 5%, except beside narrow peaks and in dips. Those at the Fermi level are averaged over about 0.1 eV, so beside a steep edge they take in its tail.", "The rest of the states lies in shells that aren't named, such as most elements' outer s, or in no orbital, as between the atoms. Most metals' empty p shells aren't projected on, so their neighbours' counts and shares take in part of that weight."], "structure": {"cell": {"a": 3.162, "c": 7.71}, "sites": [["Zr", "1a", 0, 0, 0], ["Ti", "2d", "1/3", "2/3", 0.3407], ["C", "1b", 0, 0, 0.5], ["C", "2d", "1/3", "2/3", 0.8186]], "relaxed_in": "r²SCAN", "starting_structure": "a calculated one from the Open Quantum Materials Database"}, "values": {"filled_shells": {"Zr 4d": {"electrons_per_atom": 2.8, "centre_eV": null, "lower_mark_eV": null, "upper_mark_eV": -1.5}, "Ti 3d": {"electrons_per_atom": 2.7, "centre_eV": null, "lower_mark_eV": null, "upper_mark_eV": -1.3}, "C 2p": {"electrons_per_atom": 3.3, "centre_eV": -2.86, "lower_mark_eV": -4.5, "upper_mark_eV": -1.3}}, "states_at_the_fermi_level_per_eV_per_atom": 0.13, "mean_states_per_eV_per_atom_in_ranges_from_the_fermi_level": {"−1.5 to 0 eV": 0.25, "−0.3 to 0 eV": 0.11, "0 to 0.3 eV": 0.14, "0 to 1.5 eV": 0.24}, "shares_at_the_fermi_level_percent": {"C 2p": 56, "Ti 3d": 30, "Zr 4d": 11, "the rest": 3}, "states_at_the_fermi_level_per_eV_per_atom_of_its_element": {"Zr 4d": 0.091, "Ti 3d": 0.12, "C 2p": 0.15}}, "ground_state": {"method": "r²SCAN", "program": "our DFT code", "energy_above_hull_meV_per_atom": 61, "magnetic_order": "none"}, "notes_on_the_results": {"notes": ["Part of Zr 4d lies far down, among the s bands, which pull its lower mark down to −10.1 eV, and can pull its centre too, which comes out at −3.62 eV, so neither is given as a value.", "Part of Ti 3d lies far down, among the s bands, which pull its lower mark down to −7.9 eV, and can pull its centre too, which comes out at −2.91 eV, so neither is given as a value.", "Within 1.5 eV of the Fermi level the density of states, per eV and atom and averaged over about 0.1 eV, is highest (0.46) at the lower end of that range. Within 1.5 eV of the Fermi level it is lowest (0.11) at −0.20 eV."]}, "run_times": {"this_property": ["Our DFT code, r²SCAN single point with density of states (6 atoms, 845 k-points, 5,184-point k-mesh for the density of states): 7 s on 16 vCPUs (AMD EPYC)."]}}